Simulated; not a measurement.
{"title": "an adsorbed RuO₂ taking F from the terrace, and leaving as RuO₂F, on Ru(10-10) with 1 F on the cell's terrace", "sort": "a metal adatom's uptake of a ligand, and its desorption", "process": "chemical etching, by neutral molecules or atoms in a vacuum, with no ions, light or solvent", "equation": "*RuO₂ + *F → RuO₂F(g)", "notation": "A star marks an atom or group that is bound to the metal, and (g) one molecule in the gas. The adatom is written with every ligand that touches it, whether or not that also touches the terrace.", "surface": "Ru(10-10), with one Ru adatom as *RuO₂, and 1 further F on the terrace in each cell (1.1 per nm²). A learned potential relaxed 240 arrangements, and DFT 3 of the lowest that have just those ligands on the adatom, a further F near it and a whole terrace. The lowest that kept those ligands and the terrace in DFT is used, and another form may be lower.", "series": [{"series": "A metal's adatom takes a ligand from the terrace and desorbs (the element that it takes: F; the atoms of that element that it already has: 0; its other ligands, which are O atoms: 2; the atoms of that element on the cell's terrace: 1)", "what_changes": "the metal and its face", "here": "Ru on Ru(10-10)"}, {"series": "A metal's adatom takes a ligand from the terrace and desorbs (the metal and its face: Ru on Ru(10-10); the atoms of that element that it already has: 0; its other ligands, which are O atoms: 2; the atoms of that element on the cell's terrace: 1)", "what_changes": "the element that it takes", "here": "F"}, {"series": "A metal's adatom takes a ligand from the terrace and desorbs (the metal and its face: Ru on Ru(10-10); the element that it takes: F; its other ligands, which are O atoms: 2; the atoms of that element on the cell's terrace: 1)", "what_changes": "the atoms of that element that it already has", "here": 0}, {"series": "A metal's adatom takes a ligand from the terrace and desorbs (the metal and its face: Ru on Ru(10-10); the element that it takes: F; the atoms of that element that it already has: 0; the atoms of that element on the cell's terrace: 1)", "what_changes": "its other ligands, which are O atoms", "here": 2}, {"series": "A metal's adatom takes a ligand from the terrace and desorbs (the metal and its face: Ru on Ru(10-10); the element that it takes: F; the atoms of that element that it already has: 0; its other ligands, which are O atoms: 2)", "what_changes": "the atoms of that element on the cell's terrace", "here": 1}], "method": {"slab": "The slab was cut from the bulk crystal, with 8 atomic layers. The lowest 4 are held at the bulk's places. For this record DFT relaxed all but the 32 held atoms of the slab's 68 (Ru₆₅O₂F), in a periodic cell of 10.79 by 10.07 Å at 122° (0.92 nm²) that is 25 Å high.", "dft": "Plane-wave PAW DFT, with a cutoff of 570 eV (around which the plane waves fade out), a 3×3 mesh of k-points centred on Γ, Gaussian smearing of 0.2 eV and a dipole correction. Each gas is one molecule in a box, at the same cutoff. Structures were converged on r²SCAN+rVV10's own forces, to 0.03 eV/Å unless a doubt says otherwise, by our optimiser, in which a learned potential only chooses the next point. Each energy is then a single point with a search for lower electronic states, magnetic ones included.", "search": "Paths were searched with the potential PET-MAD (PET-MAD-S 1.6, learned from r²SCAN without spin), with D3(BJ) added. From 2 choices of reacting atoms it relaxed 95 poses with the bonds half made, tried to climb from 3 of them to saddles, and drove the bonds from 10 other starts, and found 9 paths, repeats included. The choices were of these sorts: with F pulled along the terrace; with F pulled off the terrace. 3 of the lowest paths were then tried in DFT. The record gives the lowest, preferring those without side reactions. Each saddle has a negative curvature in DFT, and was followed down on both sides. A lower path, or another reaction altogether, may exist. Beside those counts, a second search from 23 new starts, with another learned potential, offered DFT one further path. The path that is given came from it. A further search with the first potential set a terrace's F down all around the group, and pulled it in from 3 places where it came to rest. That gave no path, or none that looked clearly better, for DFT to follow. Lastly, a learned potential tried 242 hops, turns and uptakes, in search of a lower route, with any minima that the terrace's symmetry or an exchange of like atoms relates taken as one. That gave none.", "zero_point_terms": "They are harmonic, from the vibrations of 8 atoms at and around the reacting bonds, with all the others held.", "warnings": "The optimiser's points go through the program's interface for dynamics, which can warn of a trajectory's energy whenever the search jumps to an unrelated structure. A real change of electronic state at a given structure shows against its single point, and is then listed as a doubt."}, "known_errors": ["This sort of step hasn't been checked against measurements. In a related check of 14 measured bonds of H, O, Cl and I atoms to metals, r²SCAN+rVV10 overbound by a mean 12% (28% in the four with a halogen), where RPBE erred by 5%.", "In 25 such steps whose site and path were searched again, from other seeds and harder, the barrier moved by a mean 0.09 eV (16%). It fell by 0.1 to 0.2 eV in four, and rose by 0.1 to 0.5 eV in six. ", "Energies are electronic ones, extrapolated to no smearing, with no zero-point, thermal or entropy terms and no spin–orbit coupling. They hold for this slab and coverage, and the slab's size wasn't varied for this case.", "The adatom stands for one that a step edge, an ion or earlier etching has supplied, and the cost of making it isn't included. Real metals often etch through a thicker reacted layer, or as dimers and trimers, which weren't calculated."], "doubts": ["The leaving molecule has an open shell, for which semilocal DFT without spin–orbit coupling is less sure. That bears only on the energies to the gas.", "Some of these results are doubtful; see the notes after them."], "reacting_bonds": {"mechanism_searched": "The adatom binds one more F, which may also stay bound to the terrace. The path ends at the adsorbed RuO₂F, if that has a minimum, and the desorption is then given only as an energy.", "bonds_to_form": ["Ru65–F68"], "bonds_free_to_break_or_stay": ["Ru58–F68"]}, "outcome": "One saddle was found on the path. The step's largest rise is from the surface before the step to the products apart. At the path's end the new ligand is clear of the terrace.", "values": [{"quantity": "barrier", "definition": "The energy of the saddle less that of the surface before the step.", "eV": {"r²SCAN+rVV10": 0.74, "rev-vdW-DF2": 0.7, "RPBE": 0.64}, "agreement": "The slab's 2 methods with dispersion span 0.04 eV, or 5% of r²SCAN+rVV10's value.", "zero_point_term_to_add_eV": {"r²SCAN+rVV10": 0.0}}, {"quantity": "reverse barrier", "definition": "The energy of the saddle less that of the path's end.", "eV": {"r²SCAN+rVV10": 0.19, "rev-vdW-DF2": 0.22, "RPBE": 0.27}, "agreement": "The slab's 2 methods with dispersion span 0.03 eV, or 16% of r²SCAN+rVV10's value.", "zero_point_term_to_add_eV": {"r²SCAN+rVV10": -0.01}}, {"quantity": "largest rise", "definition": "Each method's own largest rise from one state to a later one, between the reactants and the products, among the states that it calculated. In r²SCAN+rVV10 it's from the surface before the step to the products apart.", "eV": {"r²SCAN+rVV10": 6.69, "rev-vdW-DF2": 6.33, "RPBE": 4.83}, "agreement": "The slab's 2 methods with dispersion span 0.36 eV, or 5% of r²SCAN+rVV10's value.", "zero_point_term_to_add_eV": {"r²SCAN+rVV10": -0.03}}, {"quantity": "reaction energy", "definition": "The energy of the products apart less that of the surface before the step. It's negative where the step releases energy. The surface after was relaxed from this path's end, and may not be in its lowest form.", "eV": {"r²SCAN+rVV10": 6.69, "rev-vdW-DF2": 6.33, "RPBE": 4.83}, "agreement": "The slab's 2 methods with dispersion agree on the sign, and span 0.36 eV, or 5% of r²SCAN+rVV10's value. RPBE, without dispersion, has the same sign as r²SCAN+rVV10.", "zero_point_term_to_add_eV": {"r²SCAN+rVV10": -0.03}}, {"quantity": "reaction energy before anything leaves", "definition": "The energy of the path's end less that of the surface before the step. The path's end may not be the adsorbed product's lowest form.", "eV": {"r²SCAN+rVV10": 0.56, "rev-vdW-DF2": 0.48, "RPBE": 0.37}, "zero_point_term_to_add_eV": {"r²SCAN+rVV10": 0.01}}, {"quantity": "desorption energy of what leaves", "definition": "The energy of the products apart less that of the path's end. It includes the surface's relaxation afterwards, and no barrier to it was searched for. The path's end may not be the adsorbed product's lowest form.", "eV": {"r²SCAN+rVV10": 6.13, "rev-vdW-DF2": 5.85, "RPBE": 4.45}, "agreement": "The slab's 2 methods with dispersion agree on the sign, and span 0.28 eV, or 5% of r²SCAN+rVV10's value. RPBE, without dispersion, has the same sign as r²SCAN+rVV10.", "zero_point_term_to_add_eV": {"r²SCAN+rVV10": -0.03}}], "rate_constants": {"about": "log₁₀ of rates in s⁻¹ over one saddle at one site, by harmonic transition-state theory. Each takes its method's energies, and r²SCAN+rVV10's quantum vibrations of the atoms that the zero-point terms cover, with those under 50 cm⁻¹ raised to that. The spread is that of the methods with dispersion. It isn't the whole error, since tunnelling, other paths, anharmonic motion and the other atoms' entropy are left out. None is given where a barrier is too low for the theory, or from a molecule that the method binds by under 3kT. They haven't been checked against measurements, and aren't rates of growth or etching.", "tables": [{"of": "From the surface before the step over the saddle. The products lie above this saddle, so the whole step can be far slower.", "rates": [{"celsius": 25, "log10_per_second": {"r²SCAN+rVV10": -0.1, "rev-vdW-DF2": 0.6, "RPBE": 1.6}, "spread_in_decades": 0.7}, {"celsius": 250, "log10_per_second": {"r²SCAN+rVV10": 5.3, "rev-vdW-DF2": 5.7, "RPBE": 6.3}, "spread_in_decades": 0.4}, {"celsius": 600, "log10_per_second": {"r²SCAN+rVV10": 8.2, "rev-vdW-DF2": 8.4, "RPBE": 8.8}, "spread_in_decades": 0.2}]}, {"of": "Backwards from the path's end over the saddle.", "rates": [{"celsius": 25, "log10_per_second": {"r²SCAN+rVV10": 9.3, "rev-vdW-DF2": 8.7, "RPBE": 7.9}, "spread_in_decades": 0.6}, {"celsius": 250, "log10_per_second": {"r²SCAN+rVV10": 10.6, "rev-vdW-DF2": 10.3, "RPBE": 9.8}, "spread_in_decades": 0.3}, {"celsius": 600, "log10_per_second": {"r²SCAN+rVV10": 11.3, "rev-vdW-DF2": 11.1, "RPBE": 10.9}, "spread_in_decades": 0.2}]}]}, "notes": ["A separate search found no form of the adsorbed product that lies more than 0.05 eV below the path's end in r²SCAN+rVV10.", "In rev-vdW-DF2 the atoms' moments differ much from r²SCAN+rVV10's in the surface before the step, the saddle, the path's end and the surface after the step.", "In RPBE the atoms' moments differ much from r²SCAN+rVV10's in the surface before the step, the saddle, the path's end and the surface after the step."], "states": {"about": "All of these are r²SCAN+rVV10's, unless a key names another method. An atom's number is its place in the cell, and a bonded neighbour is any atom within about 1.3 times the sum of the covalent radii, which at a saddle can be a mere contact. Energies count from the surface before the step, with any arriving gas far away. An imaginary wavenumber is from DFT's curvature along a direction that the optimiser's model gave, so its size is a lower limit. Atoms' moments are Hirshfeld's. Where a molecule has no bound empty level, its LUMO is a state of its box. A d band's centre is taken from 10 eV below the Fermi level to 5 eV above. The dipole is the whole cell's, and is positive where its positive end is on top.", "in_order": [{"state": "the surface before the step", "is": "a minimum", "energy_eV": 0.0, "lengths_Å": {"Ru65–F68": 4.59, "Ru58–F68": 2.1}, "bonded_neighbours_Å": {"Ru58": "F68 2.10, 8 Ru at 2.59 to 2.79", "Ru65": "O66 2.01, O67 2.01, Ru63 2.52, Ru62 2.52, Ru49 2.54, Ru55 2.54", "F68": "Ru58 2.10, Ru64 2.11"}, "bader_charges_e": {"Ru58": 0.23, "Ru65": 0.57, "F68": -0.65}, "moments_muB": {"cell": 1.08, "Ru58": -0.64, "Ru65": -0.02, "F68": 0.0}, "work_function_eV": 5.23, "d_band_centres_from_the_fermi_level_eV": {"Ru58": -1.76, "Ru65": -1.49}, "cell's_moment_by_method_muB": {"r²SCAN+rVV10": 1.1, "rev-vdW-DF2": 0.0, "RPBE": 0.0}, "dipole_e_Å": -0.18}, {"state": "the path's start", "is": "a minimum", "energy_eV": 0.0, "lengths_Å": {"Ru65–F68": 4.59, "Ru58–F68": 2.1}}, {"state": "the saddle", "is": "a saddle", "energy_eV": 0.74, "lengths_Å": {"Ru65–F68": 1.94, "Ru58–F68": 5.09}, "angles_deg": {"Ru58–F68–Ru65": 106}, "imaginary_wavenumber_per_cm": 83, "bonded_neighbours_Å": {"Ru58": "8 Ru at 2.58 to 2.71", "Ru65": "F68 1.94, O67 2.02, O66 2.09, Ru49 2.53, Ru63 2.53, Ru62 2.55, Ru55 2.59", "F68": "Ru65 1.94"}, "bader_charges_e": {"Ru58": -0.02, "Ru65": 0.91, "F68": -0.63}, "moments_muB": {"cell": 1.29, "Ru58": -0.66, "Ru65": 0.51, "F68": 0.06}, "work_function_eV": 5.71, "dipole_e_Å": -0.43, "other_bonds_since_the_reactants": "Ru64–F68 parted"}, {"state": "the path's end", "is": "a minimum", "energy_eV": 0.56, "lengths_Å": {"Ru65–F68": 1.88, "Ru58–F68": 6.68}, "bonded_neighbours_Å": {"Ru58": "8 Ru at 2.58 to 2.71", "Ru65": "F68 1.88, O66 2.08, O67 2.09, Ru62 2.53, Ru63 2.53, Ru49 2.57, Ru55 2.57", "F68": "Ru65 1.88"}, "bader_charges_e": {"Ru58": -0.02, "Ru65": 0.9, "F68": -0.58}, "moments_muB": {"cell": 0.6, "Ru58": -0.66, "Ru65": -0.03, "F68": 0.0}, "work_function_eV": 6.02, "dipole_e_Å": -0.58, "other_bonds_since_the_reactants": "Ru64–F68 parted"}, {"state": "the surface after the step", "is": "a minimum", "bonded_neighbours_Å": {"Ru58": "8 Ru at 2.60 to 2.70"}, "bader_charges_e": {"Ru58": -0.05}, "moments_muB": {"cell": 0.0, "Ru58": -0.77}, "work_function_eV": 4.86, "cell's_moment_by_method_muB": {"r²SCAN+rVV10": 0.0, "rev-vdW-DF2": 0.0, "RPBE": 0.0}, "dipole_e_Å": 0.01}, {"state": "the leaving gas", "is": "a molecule of RuO₂F", "lengths_Å": {"Ru65–F68": 1.85}, "bonded_neighbours_Å": {"Ru65": "O67 1.66, O66 1.66, F68 1.85", "F68": "Ru65 1.85"}, "bader_charges_e": {"Ru65": 1.81, "F68": -0.56}, "moments_muB": {"molecule": 1.0, "Ru65": 0.74, "F68": 0.12}, "homo_lumo_gap_eV": {"r²SCAN+rVV10": 1.49}}]}, "structures": {"about": "Positions in Å of the reacting groups and the atoms that hold them, with the vacuum along +z. The minima and saddles are r²SCAN+rVV10's. The slab is periodic in its plane, so two bonded atoms may be printed a cell apart.", "the path's start": "Ru49 4.05 5.27 12.97; Ru55 1.35 5.34 12.97; Ru57 5.35 7.39 13.83; Ru58 8.07 3.18 13.74; Ru60 0.06 3.23 13.83; Ru62 2.69 3.19 13.76; Ru63 2.69 7.44 13.75; Ru64 5.45 3.18 13.75; Ru65 2.71 5.32 15.12; O66 1.53 3.70 15.29; O67 3.89 6.94 15.26; F68 6.77 3.21 15.39", "the saddle": "Ru49 4.04 5.28 12.97; Ru55 1.35 5.35 12.98; Ru57 5.36 7.40 13.82; Ru58 8.11 3.19 13.70; Ru60 0.03 3.24 13.84; Ru62 2.70 3.17 13.76; Ru63 2.66 7.43 13.76; Ru64 5.41 3.19 13.72; Ru65 2.76 5.31 15.15; O66 1.48 3.66 15.22; O67 3.92 6.97 15.23; F68 3.93 4.35 16.36", "the path's end": "Ru49 4.04 5.28 12.98; Ru55 1.35 5.35 12.98; Ru57 5.37 7.41 13.83; Ru58 8.11 3.19 13.69; Ru60 0.03 3.22 13.83; Ru62 2.72 3.21 13.77; Ru63 2.67 7.42 13.77; Ru64 5.40 3.18 13.70; Ru65 2.70 5.31 15.17; O66 1.45 3.65 15.22; O67 3.94 6.98 15.22; F68 2.69 5.32 17.05"}, "notes_on_the_results": {"doubts": ["In r²SCAN+rVV10 this slab is slightly lower with weak magnetic moments, which are probably an artefact of the functional.", "The program warned of the electronic state or energy of the saddle (unconfirmed state)."]}, "run_times": ["search for an adatom's site with the learned potential PET-MAD and D3(BJ), 2 runs (68 atoms): 760 to 1,017 s each on 16 vCPUs (AMD EPYC).", "r²SCAN+rVV10 relaxation, with the learned potential PET-MAD choosing the steps, 11 runs (64 to 68 atoms): 232 to 3,419 s each on 16 vCPUs (AMD EPYC, AMD EPYC 9755, Intel Xeon, Intel Xeon 6975P-C).", "r²SCAN+rVV10 single point, with a search for lower electronic states, 14 runs (64 to 68 atoms): 2,123 to 8,031 s each on 16 vCPUs (AMD EPYC, AMD EPYC 9755, Intel Xeon, Intel Xeon 6975P-C, Intel Xeon Platinum 8488C).", "r²SCAN+rVV10 relaxations of a molecule in the DFT code, from several shapes and spins (4 atoms): 1,030 s on 8 vCPUs (AMD EPYC).", "search for the step's paths with the learned potential PET-MAD and D3(BJ) (68 atoms): 575 s on 16 vCPUs (AMD EPYC).", "starts for a second search with the learned potential PET-MAD and D3(BJ) (68 atoms): 155 s on 8 vCPUs (Intel Xeon).", "searches for saddles and their ends with a learned potential, and not DFT, 6 runs (68 atoms): 14 to 109 s each on one shared H100.", "single points on a second search's paths with the learned potential PET-MAD and D3(BJ) (68 atoms): 42 s on 4 vCPUs (AMD EPYC).", "r²SCAN+rVV10 search for saddles and their ends in the DFT code, with the learned potential PET-MAD choosing the steps (68 atoms): 9,666 s on 16 vCPUs (Intel Xeon).", "r²SCAN+rVV10 relaxation of a molecule in the DFT code, with the learned potential PET-MAD choosing the steps, 2 runs (4 atoms): 66 to 86 s each on 8 vCPUs (AMD EPYC 9755, Intel Xeon).", "r²SCAN+rVV10 single point of a molecule in the DFT code, with a search for lower electronic states, 2 runs (4 atoms): 32 to 37 s each on 8 vCPUs (AMD EPYC, AMD EPYC 9755).", "rev-vdW-DF2 single point of a molecule in the DFT code, with a search for lower electronic states (4 atoms): 26 s on 8 vCPUs (AMD EPYC 9755).", "RPBE single point of a molecule in the DFT code, with a search for lower electronic states (4 atoms): 14 s on 8 vCPUs (AMD EPYC 9755).", "rev-vdW-DF2 single point, with a search for lower electronic states, 2 runs (68 atoms): 344 to 652 s each on 16 vCPUs (AMD EPYC, Intel Xeon Platinum 8488C).", "RPBE single point, with a search for lower electronic states, 2 runs (68 atoms): 322 to 840 s each on 16 vCPUs (AMD EPYC, Intel Xeon Platinum 8375C).", "rev-vdW-DF2 single points on 3 structures in the DFT code, with a search for lower electronic states (68 atoms): 1,058 s on 16 vCPUs (AMD EPYC).", "RPBE single points on 3 structures in the DFT code, with a search for lower electronic states (68 atoms): 923 s on 16 vCPUs (AMD EPYC).", "r²SCAN+rVV10 force constants by finite differences in the DFT code, 4 runs (64 to 68 atoms): 1,593 to 4,651 s each on 16 vCPUs (AMD EPYC, Intel Xeon).", "r²SCAN+rVV10 force constants by finite differences in the DFT code (4 atoms): 226 s on 8 vCPUs (AMD EPYC 9755).", "search for paths from an adatom's other sides with the learned potential PET-MAD and D3(BJ) (68 atoms): 229 s on 16 vCPUs (Intel Xeon).", "relaxations with a learned potential, and not DFT (68 atoms): 1 s on one shared H100."]}